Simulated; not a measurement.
{"formula": "Ba6Te5Se", "space_group": "C2/m", "property": "Seebeck coefficient against doping and temperature", "of": {"carriers": "electrons"}, "method": {"name": "Boltzmann equation at a constant relaxation time, on r²SCAN's bands with spin–orbit coupling and without rVV10", "program": "The DFT code and BoltzTraP2 26.3.1", "known_error": "In our only tests with gaps over 1 eV in r²SCAN, on three oxides and TiCoSb, whose gaps reach 2.2 eV, it fell short of all 14 measured coefficients, typically by a third. Our checks add no k-points between the lines that a note describes, so a value can occasionally be off by several times what they show, above all where many bands cross near an edge, as in a supercell."}, "notes": ["Each mass is that of one parabolic band with as many electrons and the same conductivity or Seebeck coefficient.", "The values without an axis are for grains of all orientations side by side. In so low a symmetry the axes are the conductivity's principal ones, which are found anew at each doping and temperature.", "While one sign of carrier conducts, the coefficient depends on how the relaxation time changes with energy, and not on its length. The second set of values has scattering in proportion to the density of states, which in doped crystals missed measurements by more, nearly always falling short, and sometimes had the wrong sign.", "The highest power factor is sought among the dopings of 10¹⁷ to 10²¹ per cm³ that give the coefficient the carriers' own sign, and leave the Fermi level within 0.5 eV of the gap.", "Doping only moves the Fermi level in the static crystal's bands, which is crude at 10²¹ per cm³. Phonon drag and polarons are left out, and whether the crystal can be so doped or so heated isn't calculated.", "The remaining notes are on the crystal's structure and ground state.", "The gap in r²SCAN+rVV10 is typically 20 to 30% too narrow, by our tests.", "With spin–orbit coupling a gap in r²SCAN+rVV10 is usually too narrow, so it needn't be nearer the real one than the gap without."], "structure": {"cell": {"a": 8.513, "b": 14.741, "c": 8.51, "beta": 109.49}, "sites": [["Ba", "4i", 0.2583, 0, 0.745], ["Ba", "8j", 0.2434, 0.3381, 0.7448], ["Te", "2a", 0, 0, 0], ["Te", "4g", 0, 0.3308, 0], ["Te", "4h", 0, 0.1664, 0.5], ["Se", "2d", 0, 0.5, 0.5]], "relaxed_in": "r²SCAN+rVV10", "starting_structure": "a calculated one from the Alexandria database"}, "values": {"net_doping_per_cm3": [1e+18, 1e+19, 1e+20, 1e+21], "seebeck_coefficient_microvolt_per_K": {"300 K": [-491, -296, -121, -27], "600 K": [-580, -382, -193, -57], "900 K": [-631, -433, -240, -84]}, "seebeck_coefficient_with_scattering_by_density_of_states_microvolt_per_K": {"300 K": [-446, -252, -88, -14], "600 K": [-534, -337, -152, -32], "900 K": [-584, -387, -196, -51]}, "seebeck_coefficient_by_axis_microvolt_per_K": {"best conducting": {"300 K": [-491, -296, -122, -29], "600 K": [-582, -385, -196, -59], "900 K": [-635, -437, -244, -85]}, "second": {"300 K": [-491, -296, -122, -20], "600 K": [-581, -383, -194, -50], "900 K": [-630, -432, -238, -80]}, "third": {"300 K": [-491, -295, -120, -30], "600 K": [-575, -378, -188, -61], "900 K": [-627, -429, -236, -89]}}, "conductivity_over_relaxation_time_1e18_per_ohm_m_s": {"300 K": [0.071, 0.71, 7.0, 57], "600 K": [0.068, 0.68, 6.7, 57], "900 K": [0.065, 0.65, 6.4, 56]}, "conductivity_over_relaxation_time_by_axis_1e18_per_ohm_m_s": {"best conducting": {"300 K": [0.072, 0.71, 7.0, 63], "600 K": [0.069, 0.69, 6.8, 63], "900 K": [0.067, 0.67, 6.7, 62]}, "second": {"300 K": [0.071, 0.71, 7.0, 56], "600 K": [0.069, 0.69, 6.8, 55], "900 K": [0.066, 0.66, 6.5, 55]}, "third": {"300 K": [0.07, 0.7, 6.9, 52], "600 K": [0.066, 0.66, 6.4, 52], "900 K": [0.062, 0.62, 6.1, 52]}}, "undoped_seebeck_coefficient_microvolt_per_K": {"900 K": -349}, "undoped_seebeck_coefficient_with_scattering_by_density_of_states_microvolt_per_K": {"900 K": -474}, "undoped_seebeck_coefficient_by_axis_microvolt_per_K": {"best conducting": {"900 K": -371}, "second": {"900 K": -344}, "third": {"900 K": -330}}, "undoped_conductivity_over_relaxation_time_1e18_per_ohm_m_s": {"900 K": 0.0002}, "undoped_conductivity_over_relaxation_time_by_axis_1e18_per_ohm_m_s": {"best conducting": {"900 K": 0.0002}, "second": {"900 K": 0.0002}, "third": {"900 K": 0.00019}}, "undoped_carriers_of_each_sign_per_cm3": {"900 K": 2000000000000000.0}, "fermi_level_above_the_conduction_band_bottom_eV": {"300 K": [-0.08, -0.02, 0.07, 0.35], "600 K": [-0.22, -0.1, 0.04, 0.34], "900 K": [-0.38, -0.2, 0.0, 0.33]}, "conductivity_mass_in_electron_masses": {"300 K": [0.4, 0.4, 0.41, 0.5], "600 K": [0.41, 0.41, 0.42, 0.5], "900 K": [0.43, 0.43, 0.44, 0.5]}, "seebeck_mass_in_electron_masses": {"300 K": [0.98, 0.98, 0.98, 0.88], "600 K": [0.97, 0.97, 0.97, 0.96], "900 K": [0.97, 0.97, 0.96, 0.99]}, "highest_power_factor_over_relaxation_time_1e10_W_per_m_K2_s": {"300 K": 10, "600 K": 26, "900 K": 45}, "doping_at_that_power_factor_per_cm3": {"300 K": 9e+19, "600 K": 2e+20, "900 K": 3e+20}, "seebeck_coefficient_at_that_power_factor_microvolt_per_K": {"300 K": -131, "600 K": -147, "900 K": -146}, "gap_of_these_bands_eV": 1.74}, "ground_state": {"method": "r²SCAN+rVV10", "program": "dft", "energy_above_hull_meV_per_atom": 9, "magnetic_order": "none"}, "notes_on_the_results": {"notes": ["The bands have a gap of 1.74 eV, against a gap of 1.99 eV without spin–orbit coupling.", "Within 0.3 eV of their bottom, the conduction bands have minima at the zone-boundary point k = (0.5, 0.5, −0.5) (2 valleys), at the zone-boundary point k = (0, 1, 0) (one valley) and at a point near k = (0.6, 0, −0.4) (2 valleys, 0.26 eV higher). Here k is in the reciprocal axes of the conventional cell. Valleys with a barrier of under 15 meV between them count as one. Where two bands cross, the interpolation can make the crossing look like a valley.", "The sums count the calculated bands' states within 1.2 eV of the band edges, with BoltzTraP2's limit on the Fermi function's argument (fd._FD_XMAX) set to 60. For the second set, our script finds the mean squared velocity at each energy in bins of 0.005 meV, on up to eight randomly shifted k-meshes.", "BoltzTraP2 interpolated the bands from 1,059 k-points that symmetry leaves distinct, and misses further points near the edges by about 1 meV. The crystal's lattice planes lie up to 8.0 Å apart, so each k-point near a band edge was put on a line of 16 across the zone, at right angles to those planes. As a check, the sums were repeated with lines of half as many, and with a Fourier series that is smoother from one line to the next, each time with other random shifts. That changes the given tables of Seebeck coefficients and conductivities by 4% or less, with a coefficient's size taken as at least 86 μV/K and at most 500.", "The undoped values hang on the gap, and the coefficient above all on the assumption that electrons and holes have the same relaxation time. At 900 K they hold only for a perfect crystal, since a real one's defects can outnumber so few carriers. At 300 and 600 K so few carriers cross the gap that they aren't given."]}, "run_times": {"this_property": ["r²SCAN single point (12 atoms, 3×3×3 k-mesh): 16 s on 4 vCPUs (AMD EPYC).", "r²SCAN single point (12 atoms, 100 k-points): 13 s on 16 vCPUs (AMD EPYC).", "r²SCAN single point with band energies, 3 runs (12 atoms, 3×3×3 k-mesh): from 13 s (bands at 34 k-points) to 22 s (bands at 75 k-points) on 16 vCPUs (AMD EPYC), summing to 50 s.", "r²SCAN+SOC single point with band energies, 3 runs (12 atoms, 3×3×3 k-mesh): from 69 s (bands at 33 k-points) to 4.4 min (bands at 194 k-points) on 16 vCPUs (Intel Xeon), summing to 8.8 min.", "r²SCAN+SOC single point with band energies, 3 runs (12 atoms, 3×3×3 k-mesh): from 2.6 min to 3.9 min (both of those: bands at 226 k-points) on 16 vCPUs (Intel Xeon), summing to 10 min.", "BoltzTraP2, band interpolation and Boltzmann transport, 3 runs (12 atoms, 13 bands): from 18 s to 23 s (both of those: 1,059 irreducible k-points) on 4 vCPUs (Intel Xeon), summing to 63 s.", "BoltzTraP2, band interpolation and search for valleys (12 atoms, 13 bands, 388 irreducible k-points): 3 s on 4 vCPUs (AMD EPYC).", "Together these used 5.4 vCPU-hours."]}}